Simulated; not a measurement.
{"formula": "KTlH2Cl4", "space_group": "I422", "property": "spin–orbit splittings at the band edges", "method": {"name": "r²SCAN with spin–orbit coupling", "program": "dft", "known_error": "In our tests on 11 semiconductors with no atom heavier than tellurium, r²SCAN's split-off energies were typically 5% under the measured ones (in Carrier and Wei, arXiv:cond-mat/0403409), while its gaps are usually too narrow, and its spin splittings have had only one test against measurement (Sakano et al., arXiv:1205.3005)."}, "notes": ["The bands, and so the gap, were made self-consistent with spin–orbit coupling, with no atom moved.", "Coordinates of k are in the reciprocal axes of the conventional cell.", "The remaining notes are on the crystal's structure and ground state.", "Without spin–orbit coupling, the gap in r²SCAN of a halide of Tl or Pb is typically about 10% too narrow.", "With spin–orbit coupling a gap in r²SCAN is usually too narrow, so it needn't be nearer the real one than the gap without."], "values": {"r²SCAN_gap_without_the_coupling_eV": 4.56, "r²SCAN_gap_with_the_coupling_eV": 3.94, "valence_top_at": "zone-boundary point k = (0, 0, 1)", "conduction_bottom_at": "near k = (0, 0, 0.77)", "valence_spin_splitting_meV": 0, "valence_spin_splitting_coefficient_α_eV_Å": "under 0.05", "conduction_spin_splitting_meV": 420, "conduction_spin_splitting_coefficient_α_eV_Å": 1.2}, "structure": {"cell": {"a": 6.995, "c": 7.899}, "sites": [["K", "2a", 0, 0, 0], ["Tl", "2b", 0, 0, 0.5], ["H", "4d", 0, 0.5, 0.25], ["Cl", "8j", 0.3427, 0.8427, 0.25]], "relaxed_in": "r²SCAN", "starting_structure": "a guess, made by putting other elements into another crystal's structure, and relaxing or resizing it with learned potentials"}, "ground_state": {"method": "r²SCAN", "program": "dft", "energy_above_hull_meV_per_atom": 1, "magnetic_order": "none"}, "notes_on_the_results": {"notes": ["Without the coupling, the conduction edge at the zone-boundary point k = (0.5, 0.5, 0) has three levels within 2.07 eV. With it, the second pair of levels there lies 1.27 eV higher than the first, and the third 2.47 eV higher. The closest fit to one threefold level has a split-off energy of 1.13 eV. That doesn't count as a value, since levels so far apart may be unrelated, and fit by chance.", "Without the coupling, the valence edge isn't a threefold level that lies clear of the other bands, so it gets no split-off energy.", "Spins at the valence edge: the band's two branches lie within 1 meV of each other. Near the zone-boundary point k = (0, 0, 1) they have no splitting that is linear in k, or one with a coefficient under 0.05 eV Å. The fit gives about 0.048, which is too small to be resolved here.", "Spins at the conduction edge: the band's two branches lie 423 meV apart. The edge lies 0.182 Å⁻¹ from the zone-boundary point k = (0, 0, 1), where time reversal makes them meet, and 121 meV lower than the band there. Near that point they part by 2αk, with a linear coefficient α of 1.23 eV Å along [0 0 1] and 0.60 across it. The spins point towards the point or away from it, in a radial pattern. Their component along any one axis makes up at most 43% of their squared length, with each direction of k weighted by its splitting squared. Rashba's pattern makes up 0% of the spins' squared length, with the same weights."]}, "run_times": {"this_property": ["r²SCAN+SOC single point with band energies (8 atoms, 75 k-points, with a search for the band edges over many further k-points): 12 s on 16 vCPUs (AMD EPYC)."]}}